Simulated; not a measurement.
{"formula": "ScNiBi", "space_group": "F-43m", "property": "point defect", "of": {"defect": "Sn on Bi's site"}, "method": {"name": "r²SCAN supercell at one k-point, searched from several starting structures in PBEsol, corrected for its size, and set against HSE06's band edges", "program": "VASP 6.6.1, with our DFT code for the band edges and the permittivity, and pydefect 0.10.1 for the correction", "known_error": "Twenty-four acceptors' levels were 0.26 eV from measured ones on average, and mostly too deep; formation energies were 0.5 eV off for Schottky and Frenkel pairs, nearly all in halides, and a like calculation of neutral oxygen vacancies was 0.8 eV off."}, "notes": ["Charges from +1 to −1 were calculated, in a supercell of 48 atoms whose images lie 10.8 Å apart. There, at one mean-value k-point, away from Γ, VASP relaxed eight defect structures with PBEsol, and then, with r²SCAN, the best at each charge that the defect held. A relaxation stops, often at its first step in the second functional, once it is predicted to gain under 4 meV more in the first or 8 meV in the second, and that gain is counted. One that runs out of steps may have up to 50 meV left. The size correction (after Kumagai and Oba) uses a static permittivity of 24.", "This method can miss carriers that trap themselves on low-spin Co in its oxides, so it may miss one on Ni here, and a shallow level may in truth be deep.", "Only the nearest neighbours are listed, so longer bonds may be left out.", "The remaining notes are on the crystal's structure and ground state.", "Without spin–orbit coupling, the gap in r²SCAN of a compound of Pb, Bi or Po can be far wider than the real one, as it is in PbTe and Bi₂Te₃."], "caution": "Some of these results are doubtful; see the notes after them.", "values": {"host_band_gap_eV": 0.26, "stable_charges": [0, -1], "transition_levels": [{"charges": "0/-1", "above_valence_band_eV": 0.01, "below_conduction_band_eV": 0.25, "kind": "shallow acceptor"}], "formation_energy_with_fermi_level_at_valence_band_top_eV": {"0": -0.42, "-1": -0.41}, "formation_energy_with_fermi_level_in_mid_gap_eV": -0.54, "growth_for_these_energies": {"favours_the_defect": "most", "chemical_potentials_from_elements_at_0_K_eV": {"Sn": -0.01, "Bi": -0.14}, "in_equilibrium_with": ["solid ScBi from our own calculations", "solid Sc₃Ni₄Sn₃ from our own calculations"]}}, "structure": {"cell": {"a": 6.21}, "sites": [["Sc", "4a", 0, 0, 0], ["Ni", "4c", 0.25, 0.25, 0.25], ["Bi", "4b", 0.5, 0.5, 0.5]], "relaxed_in": "r²SCAN", "starting_structure": "a calculated one from the Materials Project"}, "ground_state": {"method": "r²SCAN", "program": "our DFT code", "energy_above_hull_meV_per_atom": 0, "magnetic_order": "none"}, "notes_on_the_results": {"notes": ["Its formation energy is below zero at every Fermi level, so either the crystal takes up this defect in bulk, or a competing phase that would limit it isn't listed.", "Aligned by the mean electrostatic potential, HSE06's valence-band top lies 0.02 eV below r²SCAN's, and its conduction-band bottom 0.01 eV below r²SCAN's, whose gap is 0.25 eV with the supercell's settings. These values leave out spin–orbit coupling, which narrows the ground state's gap by 0.05 eV. Unless it is said below, a deep level stays put while those edges move, so its depth changes by that edge's shift.", "The level (0/−1) is shallow: no deeper state of its hole was found by a search that began in PBEsol, and a hydrogen-like model with a calculated band mass of 0.57 free-electron masses binds it by roughly 0.014 eV.", "At a charge of −1, it has 4 Ni at 2.66 Å and 6 Sc at 3.05 Å, where Bi had 4 Ni at 2.69 Å and 6 Sc at 3.10 Å."]}, "run_times": {"this_property": ["Our DFT code, r²SCAN single point (3 atoms, 6×6×6 k-mesh): 5 s on 4 vCPUs (AMD EPYC).", "Our DFT code, HSE06 single point with band energies (3 atoms, 6×6×6 k-mesh, bands at 1 k-point): 13 s on 16 vCPUs (AMD EPYC).", "Our DFT code, r²SCAN single point with band energies (3 atoms, 7×7×7 k-mesh, bands at 4 k-points): 6 s on 4 vCPUs (AMD EPYC).", "Our DFT code, r²SCAN DFPT Γ-point phonons, permittivity and Born charges with their ground state (3 atoms, 7×7×7 k-mesh, further k-points of its own for the field's response): 20 s on 4 vCPUs (AMD EPYC).", "pydefect, finite-size charge corrections, 7 runs: 2 s each on 4 vCPUs (AMD EPYC), summing to 14 s.", "Its runs, timed or not, include those on the perfect crystal, and any on an element, but not those behind its hull of competing phases."]}}